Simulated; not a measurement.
{"formula": "Mg2FeTaO6", "space_group": "R3", "property": "phonon spectrum", "method": {"name": "harmonic phonons by finite displacements in r²SCAN+U", "program": "The DFT code for the forces and phonopy 4.13 for the interpolation, with our own scripts for the force constants and sums", "known_error": "In our tests of r²SCAN on magnetic insulators, mostly with a U, the highest optical frequency at Γ, without any longitudinal shift, was typically 1% from the measured one and at worst 35% (17 crystals), and the entropy, which lacks the spins' part, up to 22% too low (4)."}, "notes": ["The force constants are from frozen waves at 4 distinct wavevectors, on a superlattice that is at least 10 Å across.", "The LO–TO splitting is from Born charges and ε∞ found by perturbation theory with PBEsol+U, on the crystal as relaxed in PBEsol+U, with a U of 3.5 eV on Fe, so the longitudinal modes and the highest frequency are less sure than the rest.", "The optical frequencies at Γ are without the shift of the longitudinal modes.", "The sums over the modes are given whether or not the crystal survives to each temperature, and leave out anharmonicity, thermal expansion and the spins' part.", "An instability between the calculated wavevectors could be missed, as could a weak one to a uniform strain.", "The Debye temperature is that of a Debye spectrum with the same mean frequency, and can lie far from the usual one, which rests on the sound waves.", "The dispersion's lines are in the reciprocal axes of the conventional cell, and run from Γ up to the wave that doubles the primitive cell. A point with * is interpolated, which is least sure for the lowest branches, and can make a real mode imaginary. At ζ = 0 the longitudinal modes have their shift for that direction.", "Wavevectors q are in the reciprocal axes of the conventional cell.", "The values leave out spin–orbit coupling.", "The remaining notes are on the crystal's structure and ground state.", "In our tests on oxides, the gap in r²SCAN with a U missed measured ones by 0.5 eV on average, and was about as often too wide as too narrow.", "r²SCAN+U can choose the wrong magnetic order, or give one to a crystal that really has none."], "structure": {"cell": {"a": 5.14, "c": 13.881}, "sites": [["Mg", "3a", 0, 0, 0], ["Mg", "3a", 0, 0, 0.4987], ["Fe", "3a", 0, 0, 0.7129], ["Ta", "3a", 0, 0, 0.2084], ["O", "9b", 0.0373, 0.348, 0.2726], ["O", "9b", 0.042, 0.6832, 0.7746]], "relaxed_in": "r²SCAN+U (U = 2.5 eV on Fe)", "starting_structure": "a calculated one from the Alexandria database"}, "values": {"has_imaginary_modes": false, "highest_frequency_cm-1": 802, "optical_frequencies_at_gamma_cm-1": [195, 213, 213, 229, 248, 248, 293, 293, 309, 312, 312, 364, 364, 365, 404, 414, 414, 446, 465, 465, 524, 565, 565, 566, 623, 623, 793], "highest_longitudinal_frequency_at_gamma_cm-1": 801, "frequencies_at_zone_boundary_cm-1": {"q = (0, 1/2, 1)": [107, 116, 135, 171, 183, 214, 242, 255, 276, 282, 290, 308, 326, 339, 357, 373, 377, 405, 417, 443, 458, 463, 496, 513, 561, 566, 580, 643, 742, 789], "q = (0, 0, 3/2)": [108, 108, 150, 165, 165, 211, 259, 275, 275, 300, 300, 314, 344, 344, 370, 370, 377, 406, 406, 410, 456, 456, 492, 540, 559, 559, 624, 624, 736, 802], "q = (1/2, 0, 1/2)": [109, 115, 138, 163, 180, 204, 263, 266, 276, 292, 300, 317, 319, 332, 345, 367, 382, 398, 403, 420, 449, 473, 484, 512, 550, 593, 600, 649, 745, 798]}, "dispersion_cm-1": {"(ζ, 0, 0)": {"ζ = 0": [0, 0, 0, 195, 213, 222, 229, 248, 273, 293, 308, 309, 312, 314, 364, 365, 377, 404, 414, 446, 447, 465, 524, 537, 565, 566, 591, 623, 751, 793], "ζ = 3/4*": [93, 113, 138, 180, 185, 202, 253, 267, 278, 288, 298, 321, 330, 334, 351, 366, 384, 393, 418, 439, 450, 468, 496, 517, 551, 572, 601, 637, 744, 795], "ζ = 3/2": [107, 116, 135, 171, 183, 214, 242, 255, 276, 282, 290, 308, 326, 339, 357, 373, 377, 405, 417, 443, 458, 463, 496, 513, 561, 566, 580, 643, 742, 789]}, "(ζ, ζ, 0)": {"ζ = 0": [0, 0, 0, 195, 213, 222, 229, 248, 273, 293, 308, 309, 312, 314, 364, 365, 377, 404, 414, 446, 447, 465, 524, 537, 565, 566, 591, 623, 751, 793], "ζ = 1/3*": [110, 128, 130, 169, 179, 190, 248, 265, 272, 293, 303, 310, 327, 342, 361, 374, 384, 396, 405, 428, 449, 469, 482, 502, 559, 574, 596, 652, 743, 794], "ζ = 1/2": [107, 116, 135, 171, 183, 214, 242, 255, 276, 282, 290, 308, 326, 339, 357, 373, 377, 405, 417, 443, 458, 463, 496, 513, 561, 566, 580, 643, 742, 789]}, "(0, 0, ζ)": {"ζ = 0": [0, 0, 0, 195, 213, 213, 248, 248, 273, 293, 293, 312, 312, 364, 364, 364, 387, 413, 414, 414, 465, 465, 471, 528, 565, 565, 623, 623, 722, 801], "ζ = 3/4*": [67, 68, 119, 187, 190, 196, 260, 261, 270, 294, 303, 319, 331, 341, 362, 373, 381, 410, 412, 414, 460, 460, 481, 534, 558, 564, 622, 628, 729, 802], "ζ = 3/2": [108, 108, 150, 165, 165, 211, 259, 275, 275, 300, 300, 314, 344, 344, 370, 370, 377, 406, 406, 410, 456, 456, 492, 540, 559, 559, 624, 624, 736, 802]}}, "density_of_states": {"bin_width_cm-1": 50, "percent_of_modes": [0, 2, 8, 8, 4, 13, 12, 12, 9, 8, 4, 9, 4, 0, 3, 3, 0]}, "mean_frequency_cm-1": 381, "mean_frequency_by_element_cm-1": {"Mg": 327, "Fe": 249, "Ta": 179, "O": 454}, "debye_temperature_of_the_mean_frequency_K": 731, "widest_gap_cm-1": 70, "branch_groups": [{"branches": 3, "range_cm-1": [0, 150], "kinetic_energy_percent": {"Ta": 71, "O": 12}}, {"branches": 3, "range_cm-1": [163, 222], "kinetic_energy_percent": {"Fe": 51, "Mg": 20, "O": 19, "Ta": 10}}, {"branches": 18, "range_cm-1": [229, 540], "kinetic_energy_percent": {"O": 63, "Mg": 28}}, {"branches": 4, "range_cm-1": [549, 652], "kinetic_energy_percent": {"O": 94}}, {"branches": 1, "range_cm-1": [722, 751], "kinetic_energy_percent": {"O": 91}}, {"branches": 1, "range_cm-1": [789, 802], "kinetic_energy_percent": {"O": 97}}], "zero_point_energy_meV_per_atom": 70.8, "vibrational_free_energy_meV_per_atom": {"50 K": 71, "100 K": 70, "200 K": 63, "298 K": 50, "600 K": -27, "1000 K": -184}, "vibrational_entropy_J_per_K_mol_atoms": {"50 K": 0.6, "100 K": 3.0, "200 K": 9.9, "298 K": 16.5, "600 K": 31.3, "1000 K": 43.5}, "isochoric_heat_capacity_J_per_K_mol_atoms": {"50 K": 1.6, "100 K": 6.0, "200 K": 14.3, "298 K": 18.6, "600 K": 23.0, "1000 K": 24.2}, "isochoric_specific_heat_at_298_K_J_per_g_K": 0.489, "mean_on_site_force_constant_N_per_m": {"Mg": 168, "Fe": 248, "Ta": 531, "O": 220}, "rms_displacement_along_one_axis_at_298_K_Å": {"Mg": 0.072, "Fe": 0.063, "Ta": 0.054, "O": 0.071}, "rms_displacement_along_one_axis_at_0_K_Å": {"Mg": 0.049, "Fe": 0.038, "Ta": 0.027, "O": 0.053}, "rms_displacement_by_axis_at_298_K_Å": {"Mg": {"c": 0.076, "perpendicular to c": 0.07}, "Fe": {"c": 0.065, "perpendicular to c": 0.062}, "Ta": {"c": 0.054, "perpendicular to c": 0.054}, "O": {"c": 0.074, "perpendicular to c": 0.069}}}, "ground_state": {"method": "r²SCAN+U", "program": "dft", "energy_above_hull_meV_per_atom": 29, "magnetic_order": "antiferromagnetic"}, "notes_on_the_results": {"notes": ["The zone's boundary is listed only where a wave doubles the cell. The softest mode there has 78% of its kinetic energy on Ta and 10% on O. Ta moves furthest.", "The forces are those of its calculated antiferromagnetic order at 0 K."]}, "run_times": {"this_property": ["r²SCAN+U single point, 93 runs (spin-polarised): from 10 s (20 atoms, 100 k-points) to 41 s (40 atoms, 50 k-points) on 16 vCPUs, summing to 40 min.", "PBEsol+U single point (20 atoms, 49 k-points, spin-polarised): 12 s on 4 vCPUs (AMD EPYC).", "PBEsol+U single point (20 atoms, 196 k-points, spin-polarised): 16 s on 16 vCPUs (Intel Xeon).", "PBEsol+U relaxation (20 atoms, 49 k-points, spin-polarised, 5 steps): 9 s on 16 vCPUs (AMD EPYC).", "PBEsol+U single point with band energies, 2 runs (20 atoms, 196 k-points, spin-polarised): 18 s (bands at 47 k-points) and 21 s (bands at 46 k-points) on 16 vCPUs (AMD EPYC).", "PBEsol+U DFPT permittivity and Born charges with their ground state (20 atoms, 81 k-points, further k-points of its own for the field's response, spin-polarised): 30 s on 16 vCPUs (AMD EPYC).", "phonopy, phonon spectrum and thermal properties from given force constants (10 atoms): 5 s on 4 vCPUs (AMD EPYC).", "phonopy, phonon density of states from given force constants (10 atoms): 3 s on 4 vCPUs (AMD EPYC).", "phonopy, phonon dispersion from given force constants (10 atoms): 1 s on 4 vCPUs (AMD EPYC).", "Together these used 11 vCPU-hours."]}}